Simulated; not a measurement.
{"formula": "Sr6Y2Al4O15", "space_group": "C2", "property": "point defect", "of": {"defect": "Y on Sr's site", "site": ["Sr", "2b", 0, 0.9351, 0.5]}, "method": {"name": "r²SCAN supercell at one k-point, searched from several starting structures in PBEsol, corrected for its size, and set against HSE06's band edges", "program": "VASP 6.6.1, with our DFT code for the band edges and the permittivity, and pydefect 0.10.1 for the correction", "known_error": "This sort of defect wasn't checked systematically, but donors' levels deeper than 0.1 eV were 0.4 eV from measured ones on average, and anion vacancies' 0.6 eV; formation energies were 0.5 eV off for Schottky and Frenkel pairs, nearly all in halides, and a like calculation of neutral oxygen vacancies was 0.8 eV off."}, "notes": ["This Y has its usual valence at a charge of +1, so at −1 the last electrons may be trapped on the host's atoms beside it. Only the nearest neighbours are listed, so longer bonds may be left out. Where Y has a partly filled d shell, its levels are less sure, since r²SCAN misplaces such a shell. HSE06 often makes so wide a gap too narrow, by a few tenths of an eV or, in the widest, by over 2 eV, so levels may lie further from one edge or both than is given, and one just inside the true gap may be missed. The edges' error also passes into the formation energies of charged states, and of those with a shallow or localised carrier.", "The remaining notes are on the crystal's structure and ground state.", "The gap in r²SCAN is typically 20 to 30% too narrow, by our tests."], "caution": "Some of these results are doubtful; see the notes after them.", "structure": {"cell": {"a": 17.58, "b": 5.733, "c": 7.697, "beta": 90.75}, "sites": [["Sr", "2a", 0, 0, 0], ["Sr", "2b", 0, 0.9351, 0.5], ["Sr", "4c", 0.1591, 0.5644, 0.9671], ["Sr", "4c", 0.1733, 0.5451, 0.5042], ["Y", "4c", 0.157, 0.0404, 0.2463], ["Al", "4c", 0.0131, 0.5004, 0.2267], ["Al", "4c", 0.1907, 0.0521, 0.7561], ["O", "2a", 0, 0.5037, 0], ["O", "4c", 0.0432, 0.2159, 0.272], ["O", "4c", 0.0706, 0.6136, 0.6918], ["O", "4c", 0.0883, 0.7039, 0.2589], ["O", "4c", 0.1371, 0.0324, 0.9481], ["O", "4c", 0.1592, 0.0398, 0.5372], ["O", "4c", 0.2399, 0.3199, 0.7667], ["O", "4c", 0.2393, 0.3293, 0.2269]], "relaxed_in": "r²SCAN", "starting_structure": "a calculated one from the Materials Project"}, "values": {"host_band_gap_eV": 5.72, "stable_charges": [1, -1], "further_charges_may_be_stable": true, "transition_levels": [{"charges": "+1/-1", "above_valence_band_eV": 5.51, "below_conduction_band_eV": 0.21}], "formation_energy_with_fermi_level_at_valence_band_top_eV": {"+1": -3.78, "-1": 7.24}, "formation_energy_with_fermi_level_in_mid_gap_eV": -0.92, "growth_for_these_energies": {"favours_the_defect": "most", "chemical_potentials_from_elements_at_0_K_eV": {"Y": -1.25, "Sr": -0.43}, "in_equilibrium_with": ["solid YAl₂ from the Materials Project", "solid Y₂O₃ from the Materials Project", "solid Sr₆Al₇O₁₆ (structure by analogy)"]}, "opposite_growth": {"chemical_potentials_from_elements_at_0_K_eV": {"Y": -8.18, "Sr": -4.85}, "in_equilibrium_with": ["O₂ gas at 1000 K and 1 bar", "solid Sr₁₀Al₆O₁₉ from the Materials Project", "solid SrO from the Materials Project"], "adds_to_formation_energy_eV": 2.5}}, "ground_state": {"method": "r²SCAN", "program": "our DFT code", "energy_above_hull_meV_per_atom": 0, "magnetic_order": "none"}, "notes_on_the_results": {"notes": ["Charges from +1 to −1 were calculated, in a supercell of 81 atoms whose images lie 9.6 Å apart. There, at one k-point, VASP relaxed eleven defect structures with PBEsol, and then, with r²SCAN, the best at each charge that the defect held. A relaxation stops, often at its first step in the second functional, once it is predicted to gain under 4 meV more in the first or 8 meV in the second, and that gain is counted. One that runs out of steps may have up to 50 meV left. The size correction (after Kumagai and Oba) uses a static permittivity of 12 to 21 by axis. Of three sites it is on the one that is lowest at a charge of +1, by 0.18 and 0.47 eV in PBEsol. Its other charges were started only there, and on another site its levels may differ. Of the four sites that Sr has, only three were calculated.", "Aligned by the mean electrostatic potential, HSE06's valence-band top lies 0.77 eV below r²SCAN's, and its conduction-band bottom 0.14 eV above r²SCAN's, whose gap is 4.82 eV with the supercell's settings. Unless it is said below, a deep level stays put while those edges move, so its depth changes by that edge's shift.", "The level (+1/−1) is where those two charges cross, but the charge 0 may be stable between them, since the search for a trapped electron found only one that has at most a quarter of its orbital on any one atom, and whose depth this method can't give. The charge of −1 may not be stable at all, since the state at a charge of 0 may lie lower.", "At a charge of +1, it has 8 O at 2.29 to 2.89 Å, where Sr had 8 O at 2.51 to 2.87 Å. At a charge of −1, it has 6 O at 2.22 to 2.59 Å, where Sr had 8 O at 2.51 to 2.87 Å, and lies 0.3 Å off the site.", "These further numbers aren't settled. A state at a charge of 0 isn't counted, since a carrier might trap itself more deeply. If it is counted, then by r²SCAN's own states, at +1, 0 and −1, the metastable (+1/0) lies 0.15 eV below the conduction-band bottom. At a charge of 0 the search for a trapped electron found one that is bound by 0.59 eV, but only 13% of it lies on its leading atom. The distortion that traps the electron costs 1.69 eV, so that its light would peak at 3.45 eV.", "O₂ is taken as no richer than at 1000 K and 1 bar, and all else is at 0 K. With the Fermi level less than 3.78 eV above the valence-band top its energy is below zero, so it would form until it had pushed the Fermi level back."]}, "run_times": {"this_property": ["Our DFT code, r²SCAN single point (27 atoms, 24 k-points): 18 s on 4 vCPUs (Intel Xeon).", "Our DFT code, HSE06 single point with band energies (27 atoms, 15 k-points, bands at 3 k-points): 6.9 min on 16 vCPUs (Intel Xeon).", "Our DFT code, r²SCAN single point with band energies (27 atoms, 50 k-points, bands at 4 k-points): 35 s on 16 vCPUs (Intel Xeon).", "Our DFT code, r²SCAN DFPT Γ-point phonons, permittivity and Born charges with their ground state (27 atoms, 24 k-points, 48-point k-mesh for the field's response in a reduced basis): 33 min on 16 vCPUs (Intel Xeon).", "pydefect, finite-size charge corrections, 18 runs: 2 to 5 s each on 4 vCPUs (AMD EPYC), summing to 52 s.", "Its runs, timed or not, include those on the perfect crystal, and any on an element, but not those behind its hull of competing phases."]}}